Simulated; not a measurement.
{"material": "amorphous Y₀.₈Ti₀.₂O₁.₁₆N₀.₂₉ on GaN", "family": "amorphous insulators on GaN and silicon carbide", "design": {"channel": "GaN", "host": "Y", "guest": "Ti", "share": 0.2, "nitrogen": 0.2}, "what": "one periodic stack of amorphous Y₀.₈Ti₀.₂O₁.₁₆N₀.₂₉ and GaN(0001), with two interfaces", "formula": "Ga120Ti9Y35H18N135O57", "method": "Quenched from the melt with the learned potential PET-MAD, and partly relaxed in r²SCAN with the channel's inner planes held. The barriers use this stack's line-up, HSE06 edges for the channel, and dielectric-dependent PBE0 edges for the vibrating glass. The channel is two mirrored halves, whose backs are capped with hydrogen and face each other across a gap.", "check_against_measurements": {"summary": "Barriers for holes were compared with 18 photoemission values from three groups, mostly of simple oxides on GaN. A change of insulator within one group's values was 0.63 eV off, against 1.03 eV for predicting no change, but among the metal oxides alone it was hardly better than predicting no change. Barriers for electrons failed the same check (1.6 eV off, no better than no change), and oxynitrides, the interface's own dipole and the other properties are unchecked.", "properties": {"barrier for holes": {"bar": "missed, with an error in a change of 0.63 eV, where 0.5 was allowed and predicting no change gives 1.03", "least_change_taken_as_resolved": "0.65 eV"}}, "failed": {"barrier for electrons": "an error in a change of 1.63 eV, against a bar of 0.50 and 1.60 for predicting no change"}}, "known_limit": "Against 12 measured cases on GaN and SiC, ten of this method's conduction edges were within about 0.8 eV, as often high as low. MgO's was about 3 eV too low, and that of an oxide of Al and Ti 1.5 eV too high. So a change in the barrier for electrons between insulators was no better than predicting none.", "caveats": ["By our own rule, a cell is partly crystallised if its cations' strongest Bragg peak is over half a perfect crystal's. Glassy ones have 0.15 to 0.4 of it, and some lie between.", "The hybrid's gaps of these glasses can miss those of real films by about 2 eV either way. Silica's is 9.9 eV against a measured 8.9 (Afanas'ev and Stesmans, 2000), and MgO's barriers on GaN are 2.3 eV for holes and 0.1 for electrons, against a measured 1.2 and 2.8 (Supardan and colleagues, 2019)."], "quench_ps": 13.8, "partly_crystallised": false, "strongest_bragg_peak_of_the_cations": 0.235, "barriers_ev": {"electrons": 1.045, "holes": 0.19}, "r2scan_gap_at_one_k_point_ev": 1.373, "largest_force_left_ev_angstrom": 0.147, "structure_from_learned_potential": {"lattice_angstrom": [[9.567, 5.524, 0.0], [-9.567, 5.524, 0.0], [0.0, 0.0, 48.128]], "sites_fractional": [["Ga", 0.9926, 0.4935, 0.5806], ["Ga", 0.1616, 0.8313, 0.5823], ["Ga", 0.9975, 0.9999, 0.5816], ["Ga", 0.1695, 0.3342, 0.5831], ["Ga", 0.3305, 0.6668, 0.5824], ["Ga", 0.3342, 0.1708, 0.5806], ["Ga", 0.5035, 0.5023, 0.5834], ["Ga", 0.665, 0.8374, 0.5825], ["Ga", 0.4944, 0.0006, 0.5833], ["Ga", 0.6672, 0.3373, 0.5846], ["Ga", 0.8335, 0.6723, 0.5845], ["Ga", 0.829, 0.1691, 0.5843], ["N", 0.162, 0.6638, 0.5697], ["N", 0.3285, 0.9983, 0.5692], ["N", 0.1643, 0.166, 0.5688], ["N", 0.3358, 0.5018, 0.57], ["N", 0.4975, 0.8348, 0.5699], ["N", 0.5042, 0.3382, 0.5694], ["N", 0.6665, 0.6711, 0.57], ["N", 0.8301, 0.004, 0.5698], ["N", 0.6638, 0.1691, 0.5707], ["N", 0.8305, 0.5041, 0.5698], ["N", 0.9981, 0.8338, 0.5693], ["N", 0.9987, 0.3291, 0.5696], ["Ga", 0.1663, 0.6665, 0.5288], ["Ga", 0.3328, 0.9995, 0.5288], ["Ga", 0.1662, 0.1666, 0.5286], ["Ga", 0.334, 0.5, 0.5292], ["Ga", 0.4999, 0.8337, 0.5291], ["Ga", 0.5016, 0.3347, 0.5289], ["Ga", 0.6668, 0.6671, 0.5293], ["Ga", 0.8327, 0.0009, 0.5291], ["Ga", 0.6666, 0.1674, 0.5296], ["Ga", 0.8322, 0.5007, 0.5292], ["Ga", 0.9995, 0.8329, 0.5289], ["Ga", 0.9998, 0.3318, 0.529], ["N", 0.0, 0.5, 0.5157], ["N", 0.1667, 0.8333, 0.5157], ["N", 0.0, 0.0, 0.5157], ["N", 0.1667, 0.3333, 0.5157], ["N", 0.3333, 0.6667, 0.5157], ["N", 0.3333, 0.1667, 0.5157], ["N", 0.5, 0.5, 0.5157], ["N", 0.6667, 0.8333, 0.5157], ["N", 0.5, 0.0, 0.5157], ["N", 0.6667, 0.3333, 0.5157], ["N", 0.8333, 0.6667, 0.5157], ["N", 0.8333, 0.1667, 0.5157], ["Ga", 0.0, 0.5, 0.475], ["Ga", 0.1667, 0.8333, 0.475], ["Ga", 0.0, 0.0, 0.475], ["Ga", 0.1667, 0.3333, 0.475], ["Ga", 0.3333, 0.6667, 0.475], ["Ga", 0.3333, 0.1667, 0.475], ["Ga", 0.5, 0.5, 0.475], ["Ga", 0.6667, 0.8333, 0.475], ["Ga", 0.5, 0.0, 0.475], ["Ga", 0.6667, 0.3333, 0.475], ["Ga", 0.8333, 0.6667, 0.475], ["Ga", 0.8333, 0.1667, 0.475], ["N", 0.1667, 0.6667, 0.4617], ["N", 0.3333, 1.0, 0.4617], ["N", 0.1667, 0.1667, 0.4617], ["N", 0.3333, 0.5, 0.4617], ["N", 0.5, 0.8333, 0.4617], ["N", 0.5, 0.3333, 0.4617], ["N", 0.6667, 0.6667, 0.4617], ["N", 0.8333, 1.0, 0.4617], ["N", 0.6667, 0.1667, 0.4617], ["N", 0.8333, 0.5, 0.4617], ["N", 0.0, 0.8333, 0.4617], ["N", 1.0, 0.3333, 0.4617], ["Ga", 0.1667, 0.6667, 0.4211], ["Ga", 0.3333, 1.0, 0.4211], ["Ga", 0.1667, 0.1667, 0.4211], ["Ga", 0.3333, 0.5, 0.4211], ["Ga", 0.5, 0.8333, 0.4211], ["Ga", 0.5, 0.3333, 0.4211], ["Ga", 0.6667, 0.6667, 0.4211], ["Ga", 0.8333, 1.0, 0.4211], ["Ga", 0.6667, 0.1667, 0.4211], ["Ga", 0.8333, 0.5, 0.4211], ["Ga", 0.0, 0.8333, 0.4211], ["Ga", 1.0, 0.3333, 0.4211], ["N", 0.0, 0.5, 0.4078], ["N", 0.1667, 0.8333, 0.4078], ["N", 0.0, 0.0, 0.4078], ["N", 0.1667, 0.3333, 0.4078], ["N", 0.3333, 0.6667, 0.4078], ["N", 0.3333, 0.1667, 0.4078], ["N", 0.5, 0.5, 0.4078], ["N", 0.6667, 0.8333, 0.4078], ["N", 0.5, 0.0, 0.4078], ["N", 0.6667, 0.3333, 0.4078], ["N", 0.8333, 0.6667, 0.4078], ["N", 0.8333, 0.1667, 0.4078], ["Ga", 0.0, 0.5, 0.3671], ["Ga", 0.1667, 0.8333, 0.3671], ["Ga", 0.0, 0.0, 0.3671], ["Ga", 0.1667, 0.3333, 0.3671], ["Ga", 0.3333, 0.6667, 0.3671], ["Ga", 0.3333, 0.1667, 0.3671], ["Ga", 0.5, 0.5, 0.3671], ["Ga", 0.6667, 0.8333, 0.3671], ["Ga", 0.5, 0.0, 0.3671], ["Ga", 0.6667, 0.3333, 0.3671], ["Ga", 0.8333, 0.6667, 0.3671], ["Ga", 0.8333, 0.1667, 0.3671], ["N", 0.1667, 0.6667, 0.3538], ["N", 0.3333, 1.0, 0.3538], ["N", 0.1667, 0.1667, 0.3538], ["N", 0.3333, 0.5, 0.3538], ["N", 0.5, 0.8333, 0.3538], ["N", 0.5, 0.3333, 0.3538], ["N", 0.6667, 0.6667, 0.3538], ["N", 0.8333, 1.0, 0.3538], ["N", 0.6667, 0.1667, 0.3538], ["N", 0.8333, 0.5, 0.3538], ["N", 0.0, 0.8333, 0.3538], ["N", 1.0, 0.3333, 0.3538], ["H", 0.3333, 1.0, 0.3326], ["H", 0.1667, 0.1667, 0.3326], ["H", 0.3333, 0.5, 0.3326], ["H", 0.5, 0.8333, 0.3326], ["H", 0.6667, 0.6667, 0.3326], ["H", 0.6667, 0.1667, 0.3326], ["H", 0.8333, 0.5, 0.3326], ["H", 0.0, 0.8333, 0.3326], ["H", 1.0, 0.3333, 0.3326], ["Ga", 0.0161, 0.4885, 0.9989], ["Ga", 0.1555, 0.8244, 0.9965], ["Ga", 0.0048, 0.013, 0.9992], ["Ga", 0.1655, 0.3541, 0.9987], ["Ga", 0.3407, 0.6757, 0.997], ["Ga", 0.3354, 0.1723, 0.0057], ["Ga", 0.4924, 0.4985, 0.9961], ["Ga", 0.6823, 0.8307, 0.9979], ["Ga", 0.5028, 0.9994, 0.0063], ["Ga", 0.6645, 0.3328, 0.0015], ["Ga", 0.8308, 0.6567, 0.9996], ["Ga", 0.8219, 0.1552, 0.0017], ["N", 0.1713, 0.6697, 0.0122], ["N", 0.3293, 0.9972, 0.0105], ["N", 0.1718, 0.1803, 0.0124], ["N", 0.3357, 0.5092, 0.0131], ["N", 0.5113, 0.8364, 0.0127], ["N", 0.5008, 0.3377, 0.0142], ["N", 0.664, 0.6577, 0.0126], ["N", 0.8355, 0.9966, 0.0145], ["N", 0.6617, 0.1678, 0.0158], ["N", 0.8421, 0.4946, 0.0119], ["N", 0.9965, 0.8359, 0.0117], ["N", 0.99, 0.3186, 0.0157], ["Ga", 0.1677, 0.6668, 0.053], ["Ga", 0.3311, 0.998, 0.0546], ["Ga", 0.165, 0.1688, 0.054], ["Ga", 0.3342, 0.5012, 0.0533], ["Ga", 0.5015, 0.8309, 0.054], ["Ga", 0.5016, 0.3364, 0.0547], ["Ga", 0.6659, 0.6652, 0.0531], ["Ga", 0.8332, 0.9989, 0.0543], ["Ga", 0.668, 0.1683, 0.0557], ["Ga", 0.8359, 0.4999, 0.0534], ["Ga", 0.9989, 0.8336, 0.0529], ["Ga", 0.999, 0.3319, 0.0549], ["N", 0.0, 0.5, 0.0673], ["N", 0.1667, 0.8333, 0.0673], ["N", 0.0, 0.0, 0.0673], ["N", 0.1667, 0.3333, 0.0673], ["N", 0.3333, 0.6667, 0.0673], ["N", 0.3333, 0.1667, 0.0673], ["N", 0.5, 0.5, 0.0673], ["N", 0.6667, 0.8333, 0.0673], ["N", 0.5, 0.0, 0.0673], ["N", 0.6667, 0.3333, 0.0673], ["N", 0.8333, 0.6667, 0.0673], ["N", 0.8333, 0.1667, 0.0673], ["Ga", 0.0, 0.5, 0.1079], ["Ga", 0.1667, 0.8333, 0.1079], ["Ga", 0.0, 0.0, 0.1079], ["Ga", 0.1667, 0.3333, 0.1079], ["Ga", 0.3333, 0.6667, 0.1079], ["Ga", 0.3333, 0.1667, 0.1079], ["Ga", 0.5, 0.5, 0.1079], ["Ga", 0.6667, 0.8333, 0.1079], ["Ga", 0.5, 0.0, 0.1079], ["Ga", 0.6667, 0.3333, 0.1079], ["Ga", 0.8333, 0.6667, 0.1079], ["Ga", 0.8333, 0.1667, 0.1079], ["N", 0.1667, 0.6667, 0.1212], ["N", 0.3333, 1.0, 0.1212], ["N", 0.1667, 0.1667, 0.1212], ["N", 0.3333, 0.5, 0.1212], ["N", 0.5, 0.8333, 0.1212], ["N", 0.5, 0.3333, 0.1212], ["N", 0.6667, 0.6667, 0.1212], ["N", 0.8333, 1.0, 0.1212], ["N", 0.6667, 0.1667, 0.1212], ["N", 0.8333, 0.5, 0.1212], ["N", 0.0, 0.8333, 0.1212], ["N", 1.0, 0.3333, 0.1212], ["Ga", 0.1667, 0.6667, 0.1619], ["Ga", 0.3333, 1.0, 0.1619], ["Ga", 0.1667, 0.1667, 0.1619], ["Ga", 0.3333, 0.5, 0.1619], ["Ga", 0.5, 0.8333, 0.1619], ["Ga", 0.5, 0.3333, 0.1619], ["Ga", 0.6667, 0.6667, 0.1619], ["Ga", 0.8333, 1.0, 0.1619], ["Ga", 0.6667, 0.1667, 0.1619], ["Ga", 0.8333, 0.5, 0.1619], ["Ga", 0.0, 0.8333, 0.1619], ["Ga", 1.0, 0.3333, 0.1619], ["N", 0.0, 0.5, 0.1752], ["N", 0.1667, 0.8333, 0.1752], ["N", 0.0, 0.0, 0.1752], ["N", 0.1667, 0.3333, 0.1752], ["N", 0.3333, 0.6667, 0.1752], ["N", 0.3333, 0.1667, 0.1752], ["N", 0.5, 0.5, 0.1752], ["N", 0.6667, 0.8333, 0.1752], ["N", 0.5, 0.0, 0.1752], ["N", 0.6667, 0.3333, 0.1752], ["N", 0.8333, 0.6667, 0.1752], ["N", 0.8333, 0.1667, 0.1752], ["Ga", 0.0, 0.5, 0.2159], ["Ga", 0.1667, 0.8333, 0.2159], ["Ga", 0.0, 0.0, 0.2159], ["Ga", 0.1667, 0.3333, 0.2159], ["Ga", 0.3333, 0.6667, 0.2159], ["Ga", 0.3333, 0.1667, 0.2159], ["Ga", 0.5, 0.5, 0.2159], ["Ga", 0.6667, 0.8333, 0.2159], ["Ga", 0.5, 0.0, 0.2159], ["Ga", 0.6667, 0.3333, 0.2159], ["Ga", 0.8333, 0.6667, 0.2159], ["Ga", 0.8333, 0.1667, 0.2159], ["N", 0.1667, 0.6667, 0.2292], ["N", 0.3333, 1.0, 0.2292], ["N", 0.1667, 0.1667, 0.2292], ["N", 0.3333, 0.5, 0.2292], ["N", 0.5, 0.8333, 0.2292], ["N", 0.5, 0.3333, 0.2292], ["N", 0.6667, 0.6667, 0.2292], ["N", 0.8333, 1.0, 0.2292], ["N", 0.6667, 0.1667, 0.2292], ["N", 0.8333, 0.5, 0.2292], ["N", 0.0, 0.8333, 0.2292], ["N", 1.0, 0.3333, 0.2292], ["H", 0.3333, 1.0, 0.2503], ["H", 0.1667, 0.1667, 0.2503], ["H", 0.3333, 0.5, 0.2503], ["H", 0.5, 0.8333, 0.2503], ["H", 0.6667, 0.6667, 0.2503], ["H", 0.6667, 0.1667, 0.2503], ["H", 0.8333, 0.5, 0.2503], ["H", 0.0, 0.8333, 0.2503], ["H", 1.0, 0.3333, 0.2503], ["Y", 0.5376, 0.5734, 0.8055], ["Y", 0.945, 0.6061, 0.7062], ["O", 0.0245, 0.052, 0.9614], ["Y", 0.1315, 0.6342, 0.6408], ["O", 0.7193, 0.2155, 0.6778], ["Y", 0.8837, 0.8851, 0.8357], ["O", 0.9674, 0.4344, 0.7229], ["N", 0.1545, 0.3242, 0.905], ["Y", 0.007, 0.1731, 0.6444], ["Y", 0.921, 0.0302, 0.7689], ["O", 0.6154, 0.2885, 0.7476], ["N", 0.5029, 0.8351, 0.7364], ["O", 0.8645, 0.5219, 0.6641], ["O", 0.7005, 0.364, 0.6235], ["O", 0.4157, 0.7088, 0.7963], ["O", 0.3546, 0.1869, 0.6179], ["Y", 0.9061, 0.6331, 0.7992], ["O", 0.4319, 0.0286, 0.6771], ["O", 0.5228, 0.5075, 0.6227], ["O", 0.8004, 0.0142, 0.8071], ["Ti", 0.0511, 0.1462, 0.8832], ["O", 0.659, 0.5041, 0.8908], ["O", 0.884, 0.0732, 0.9049], ["O", 0.8525, 0.3879, 0.8609], ["Y", 0.9865, 0.2229, 0.9417], ["O", 0.8315, 0.3878, 0.7954], ["O", 0.443, 0.3565, 0.7251], ["O", 0.7249, 0.8226, 0.9604], ["O", 0.6032, 0.067, 0.9171], ["N", 0.8481, 0.338, 0.9262], ["Y", 0.1985, 0.3152, 0.8202], ["O", 0.6865, 0.6844, 0.6662], ["Y", 0.5354, 0.5981, 0.8726], ["Y", 0.9384, 0.8389, 0.943], ["Ti", 0.4148, 0.6741, 0.7569], ["N", 0.1117, 0.4449, 0.9666], ["N", 0.0141, 0.2294, 0.8525], ["O", 0.6264, 0.4398, 0.8335], ["O", 0.7471, 0.6004, 0.72], ["O", 0.0736, 0.8292, 0.7172], ["Ti", 0.8374, 0.3539, 0.6468], ["O", 0.8183, 0.6221, 0.9611], ["O", 0.1525, 0.8182, 0.6214], ["O", 0.0731, 0.2517, 0.7805], ["O", 0.6885, 0.5285, 0.7806], ["Y", 0.5999, 0.3052, 0.7955], ["O", 0.4935, 0.6852, 0.9083], ["Ti", 0.7662, 0.4991, 0.86], ["O", 0.96, 0.861, 0.792], ["Y", 0.5198, 0.2268, 0.7031], ["O", 0.3817, 0.3469, 0.7917], ["N", 0.8979, 0.6719, 0.8453], ["O", 0.1917, 0.1168, 0.6677], ["O", 0.9759, 0.4618, 0.6188], ["Y", 0.781, 0.187, 0.8872], ["O", 0.9666, 0.9862, 0.6196], ["O", 0.5517, 0.0804, 0.7973], ["Y", 0.0479, 0.0176, 0.7039], ["Y", 0.624, 0.0178, 0.6517], ["Y", 0.8592, 0.2383, 0.8232], ["O", 0.9575, 0.7149, 0.91], ["O", 0.6145, 0.2982, 0.9639], ["Y", 0.1681, 0.8999, 0.7577], ["Y", 0.1711, 0.4664, 0.6994], ["O", 0.1339, 0.0733, 0.7485], ["N", 0.1143, 0.6804, 0.7792], ["N", 0.5556, 0.3785, 0.6694], ["N", 0.0619, 0.988, 0.8688], ["N", 0.7612, 0.1094, 0.9647], ["O", 0.4766, 0.9975, 0.6212], ["O", 0.3761, 0.0077, 0.7356], ["O", 0.1705, 0.6654, 0.6861], ["Y", 0.3494, 0.3279, 0.6497], ["O", 0.3352, 0.4964, 0.6723], ["Y", 0.0144, 0.4178, 0.7679], ["Y", 0.2973, 0.0115, 0.642], ["O", 0.8247, 0.6927, 0.6225], ["Y", 0.8718, 0.2015, 0.7083], ["Ti", 0.8146, 0.8479, 0.642], ["O", 0.8457, 0.9462, 0.7276], ["Y", 0.6346, 0.4756, 0.9379], ["N", 0.6436, 0.7486, 0.8381], ["Ti", 0.2189, 0.6563, 0.8091], ["Y", 0.0873, 0.788, 0.8734], ["Y", 0.5844, 0.0619, 0.7555], ["Ti", 0.6094, 0.491, 0.7436], ["O", 0.1495, 0.6173, 0.9002], ["N", 0.54, 0.6135, 0.7527], ["O", 0.0889, 0.2437, 0.7124], ["Y", 0.0161, 0.5815, 0.9345], ["O", 0.3185, 0.6638, 0.6209], ["Y", 0.5869, 0.8687, 0.9364], ["N", 0.4553, 0.4677, 0.9581], ["O", 0.2441, 0.5111, 0.7445], ["O", 0.3509, 0.4853, 0.8466], ["Y", 0.1393, 0.472, 0.8689], ["Ti", 0.6932, 0.2036, 0.9446], ["Y", 0.4799, 0.6636, 0.6465], ["O", 0.5247, 0.8263, 0.6783], ["O", 0.1838, 0.3225, 0.6207], ["Y", 0.2593, 0.3038, 0.7506], ["O", 0.9942, 0.3517, 0.6674], ["N", 0.1175, 0.4677, 0.8149], ["Y", 0.5853, 0.9112, 0.8239], ["N", 0.8564, 0.9819, 0.6708], ["O", 0.6649, 0.8506, 0.6227], ["O", 0.8165, 0.1644, 0.7516], ["O", 0.3941, 0.7303, 0.9603], ["O", 0.2231, 0.7367, 0.8423], ["Ti", 0.6795, 0.5133, 0.648], ["Y", 0.3148, 0.5253, 0.9357], ["Y", 0.6631, 0.7776, 0.7099], ["O", 0.6806, 0.0922, 0.8492], ["O", 0.818, 0.1762, 0.6245], ["O", 0.1055, 0.7931, 0.96], ["Y", 0.362, 0.8509, 0.7039]]}, "structure_after_r2scan": {"lattice_angstrom": [[9.567, 5.524, 0.0], [-9.567, 5.524, 0.0], [0.0, 0.0, 48.128]], "sites_fractional": [["Ga", 0.9927, 0.4931, 0.5805], ["Ga", 0.162, 0.8294, 0.5834], ["Ga", 0.9986, 0.9992, 0.5816], ["Ga", 0.1701, 0.3332, 0.583], ["Ga", 0.3316, 0.6665, 0.5827], ["Ga", 0.3322, 0.168, 0.5814], ["Ga", 0.5029, 0.5008, 0.5839], ["Ga", 0.6656, 0.8365, 0.5828], ["Ga", 0.4954, 0.0004, 0.583], ["Ga", 0.6675, 0.3371, 0.5845], ["Ga", 0.834, 0.6717, 0.5847], ["Ga", 0.8276, 0.1678, 0.5829], ["N", 0.1629, 0.6632, 0.5697], ["N", 0.3282, 0.997, 0.5695], ["N", 0.1647, 0.1655, 0.5687], ["N", 0.3361, 0.5011, 0.5701], ["N", 0.4986, 0.8344, 0.5699], ["N", 0.5022, 0.3356, 0.5699], ["N", 0.6661, 0.6697, 0.5702], ["N", 0.8304, 0.0023, 0.5696], ["N", 0.6631, 0.1692, 0.5701], ["N", 0.8304, 0.5036, 0.5697], ["N", 0.9994, 0.833, 0.5695], ["N", 0.9993, 0.3286, 0.5693], ["Ga", 0.1665, 0.6667, 0.5291], ["Ga", 0.3323, 0.9993, 0.5291], ["Ga", 0.1663, 0.1665, 0.5287], ["Ga", 0.3341, 0.5, 0.5294], ["Ga", 0.5, 0.8336, 0.5292], ["Ga", 0.5011, 0.3342, 0.5293], ["Ga", 0.6668, 0.6669, 0.5296], ["Ga", 0.8328, 0.0004, 0.529], ["Ga", 0.6661, 0.1674, 0.5293], ["Ga", 0.8321, 0.5008, 0.5292], ["Ga", 0.9998, 0.8327, 0.5291], ["Ga", 0.0002, 0.332, 0.5289], ["N", 0.0, 0.5, 0.5157], ["N", 0.1667, 0.8333, 0.5157], ["N", 0.0, 0.0, 0.5157], ["N", 0.1667, 0.3333, 0.5157], ["N", 0.3333, 0.6667, 0.5157], ["N", 0.3333, 0.1667, 0.5157], ["N", 0.5, 0.5, 0.5157], ["N", 0.6667, 0.8333, 0.5157], ["N", 0.5, 0.0, 0.5157], ["N", 0.6667, 0.3333, 0.5157], ["N", 0.8333, 0.6667, 0.5157], ["N", 0.8333, 0.1667, 0.5157], ["Ga", 0.0, 0.5, 0.475], ["Ga", 0.1667, 0.8333, 0.475], ["Ga", 0.0, 0.0, 0.475], ["Ga", 0.1667, 0.3333, 0.475], ["Ga", 0.3333, 0.6667, 0.475], ["Ga", 0.3333, 0.1667, 0.475], ["Ga", 0.5, 0.5, 0.475], ["Ga", 0.6667, 0.8333, 0.475], ["Ga", 0.5, 0.0, 0.475], ["Ga", 0.6667, 0.3333, 0.475], ["Ga", 0.8333, 0.6667, 0.475], ["Ga", 0.8333, 0.1667, 0.475], ["N", 0.1667, 0.6667, 0.4617], ["N", 0.3333, 1.0, 0.4617], ["N", 0.1667, 0.1667, 0.4617], ["N", 0.3333, 0.5, 0.4617], ["N", 0.5, 0.8333, 0.4617], ["N", 0.5, 0.3333, 0.4617], ["N", 0.6667, 0.6667, 0.4617], ["N", 0.8333, 1.0, 0.4617], ["N", 0.6667, 0.1667, 0.4617], ["N", 0.8333, 0.5, 0.4617], ["N", 0.0, 0.8333, 0.4617], ["N", 1.0, 0.3333, 0.4617], ["Ga", 0.1667, 0.6667, 0.4211], ["Ga", 0.3333, 1.0, 0.4211], ["Ga", 0.1667, 0.1667, 0.4211], ["Ga", 0.3333, 0.5, 0.4211], ["Ga", 0.5, 0.8333, 0.4211], ["Ga", 0.5, 0.3333, 0.4211], ["Ga", 0.6667, 0.6667, 0.4211], ["Ga", 0.8333, 1.0, 0.4211], ["Ga", 0.6667, 0.1667, 0.4211], ["Ga", 0.8333, 0.5, 0.4211], ["Ga", 0.0, 0.8333, 0.4211], ["Ga", 1.0, 0.3333, 0.4211], ["N", 0.0, 0.5, 0.4078], ["N", 0.1667, 0.8333, 0.4078], ["N", 0.0, 0.0, 0.4078], ["N", 0.1667, 0.3333, 0.4078], ["N", 0.3333, 0.6667, 0.4078], ["N", 0.3333, 0.1667, 0.4078], ["N", 0.5, 0.5, 0.4078], ["N", 0.6667, 0.8333, 0.4078], ["N", 0.5, 0.0, 0.4078], ["N", 0.6667, 0.3333, 0.4078], ["N", 0.8333, 0.6667, 0.4078], ["N", 0.8333, 0.1667, 0.4078], ["Ga", 0.0, 0.5, 0.3671], ["Ga", 0.1667, 0.8333, 0.3671], ["Ga", 0.0, 0.0, 0.3671], ["Ga", 0.1667, 0.3333, 0.3671], ["Ga", 0.3333, 0.6667, 0.3671], ["Ga", 0.3333, 0.1667, 0.3671], ["Ga", 0.5, 0.5, 0.3671], ["Ga", 0.6667, 0.8333, 0.3671], ["Ga", 0.5, 0.0, 0.3671], ["Ga", 0.6667, 0.3333, 0.3671], ["Ga", 0.8333, 0.6667, 0.3671], ["Ga", 0.8333, 0.1667, 0.3671], ["N", 0.1667, 0.6667, 0.3538], ["N", 0.3333, 1.0, 0.3538], ["N", 0.1667, 0.1667, 0.3538], ["N", 0.3333, 0.5, 0.3538], ["N", 0.5, 0.8333, 0.3538], ["N", 0.5, 0.3333, 0.3538], ["N", 0.6667, 0.6667, 0.3538], ["N", 0.8333, 1.0, 0.3538], ["N", 0.6667, 0.1667, 0.3538], ["N", 0.8333, 0.5, 0.3538], ["N", 0.0, 0.8333, 0.3538], ["N", 1.0, 0.3333, 0.3538], ["H", 0.3333, 1.0, 0.3326], ["H", 0.1667, 0.1667, 0.3326], ["H", 0.3333, 0.5, 0.3326], ["H", 0.5, 0.8333, 0.3326], ["H", 0.6667, 0.6667, 0.3326], ["H", 0.6667, 0.1667, 0.3326], ["H", 0.8333, 0.5, 0.3326], ["H", 0.0, 0.8333, 0.3326], ["H", 1.0, 0.3333, 0.3326], ["Ga", 0.0176, 0.4884, 0.9987], ["Ga", 0.1562, 0.8234, 0.997], ["Ga", 0.0053, 0.0118, 0.9992], ["Ga", 0.167, 0.3542, 0.9986], ["Ga", 0.3431, 0.6761, 0.997], ["Ga", 0.3362, 0.1734, 0.0048], ["Ga", 0.4914, 0.4975, 0.9962], ["Ga", 0.6834, 0.8307, 0.9978], ["Ga", 0.504, 0.9995, 0.0058], ["Ga", 0.666, 0.3327, 0.0011], ["Ga", 0.8307, 0.6563, 0.999], ["Ga", 0.8245, 0.1565, 0.0013], ["N", 0.1728, 0.6689, 0.0123], ["N", 0.33, 0.9975, 0.0107], ["N", 0.1724, 0.1798, 0.0124], ["N", 0.3363, 0.5092, 0.0134], ["N", 0.5128, 0.837, 0.0129], ["N", 0.5024, 0.337, 0.014], ["N", 0.6651, 0.6578, 0.0125], ["N", 0.8366, 0.9969, 0.0144], ["N", 0.6635, 0.1683, 0.0155], ["N", 0.8433, 0.4952, 0.0117], ["N", 0.9966, 0.8348, 0.0118], ["N", 0.9916, 0.3195, 0.0158], ["Ga", 0.1679, 0.6666, 0.0529], ["Ga", 0.3312, 0.9982, 0.0542], ["Ga", 0.1652, 0.1691, 0.0538], ["Ga", 0.3341, 0.5013, 0.0533], ["Ga", 0.5018, 0.831, 0.0538], ["Ga", 0.5017, 0.3362, 0.0544], ["Ga", 0.666, 0.6651, 0.0529], ["Ga", 0.8332, 0.9989, 0.054], ["Ga", 0.668, 0.1684, 0.0553], ["Ga", 0.8361, 0.5001, 0.053], ["Ga", 0.9984, 0.8333, 0.0528], ["Ga", 0.9991, 0.3319, 0.0548], ["N", 0.0, 0.5, 0.0673], ["N", 0.1667, 0.8333, 0.0673], ["N", 0.0, 0.0, 0.0673], ["N", 0.1667, 0.3333, 0.0673], ["N", 0.3333, 0.6667, 0.0673], ["N", 0.3333, 0.1667, 0.0673], ["N", 0.5, 0.5, 0.0673], ["N", 0.6667, 0.8333, 0.0673], ["N", 0.5, 0.0, 0.0673], ["N", 0.6667, 0.3333, 0.0673], ["N", 0.8333, 0.6667, 0.0673], ["N", 0.8333, 0.1667, 0.0673], ["Ga", 0.0, 0.5, 0.1079], ["Ga", 0.1667, 0.8333, 0.1079], ["Ga", 0.0, 0.0, 0.1079], ["Ga", 0.1667, 0.3333, 0.1079], ["Ga", 0.3333, 0.6667, 0.1079], ["Ga", 0.3333, 0.1667, 0.1079], ["Ga", 0.5, 0.5, 0.1079], ["Ga", 0.6667, 0.8333, 0.1079], ["Ga", 0.5, 0.0, 0.1079], ["Ga", 0.6667, 0.3333, 0.1079], ["Ga", 0.8333, 0.6667, 0.1079], ["Ga", 0.8333, 0.1667, 0.1079], ["N", 0.1667, 0.6667, 0.1212], ["N", 0.3333, 1.0, 0.1212], ["N", 0.1667, 0.1667, 0.1212], ["N", 0.3333, 0.5, 0.1212], ["N", 0.5, 0.8333, 0.1212], ["N", 0.5, 0.3333, 0.1212], ["N", 0.6667, 0.6667, 0.1212], ["N", 0.8333, 1.0, 0.1212], ["N", 0.6667, 0.1667, 0.1212], ["N", 0.8333, 0.5, 0.1212], ["N", 0.0, 0.8333, 0.1212], ["N", 1.0, 0.3333, 0.1212], ["Ga", 0.1667, 0.6667, 0.1619], ["Ga", 0.3333, 1.0, 0.1619], ["Ga", 0.1667, 0.1667, 0.1619], ["Ga", 0.3333, 0.5, 0.1619], ["Ga", 0.5, 0.8333, 0.1619], ["Ga", 0.5, 0.3333, 0.1619], ["Ga", 0.6667, 0.6667, 0.1619], ["Ga", 0.8333, 1.0, 0.1619], ["Ga", 0.6667, 0.1667, 0.1619], ["Ga", 0.8333, 0.5, 0.1619], ["Ga", 0.0, 0.8333, 0.1619], ["Ga", 1.0, 0.3333, 0.1619], ["N", 0.0, 0.5, 0.1752], ["N", 0.1667, 0.8333, 0.1752], ["N", 0.0, 0.0, 0.1752], ["N", 0.1667, 0.3333, 0.1752], ["N", 0.3333, 0.6667, 0.1752], ["N", 0.3333, 0.1667, 0.1752], ["N", 0.5, 0.5, 0.1752], ["N", 0.6667, 0.8333, 0.1752], ["N", 0.5, 0.0, 0.1752], ["N", 0.6667, 0.3333, 0.1752], ["N", 0.8333, 0.6667, 0.1752], ["N", 0.8333, 0.1667, 0.1752], ["Ga", 0.0, 0.5, 0.2159], ["Ga", 0.1667, 0.8333, 0.2159], ["Ga", 0.0, 0.0, 0.2159], ["Ga", 0.1667, 0.3333, 0.2159], ["Ga", 0.3333, 0.6667, 0.2159], ["Ga", 0.3333, 0.1667, 0.2159], ["Ga", 0.5, 0.5, 0.2159], ["Ga", 0.6667, 0.8333, 0.2159], ["Ga", 0.5, 0.0, 0.2159], ["Ga", 0.6667, 0.3333, 0.2159], ["Ga", 0.8333, 0.6667, 0.2159], ["Ga", 0.8333, 0.1667, 0.2159], ["N", 0.1667, 0.6667, 0.2292], ["N", 0.3333, 1.0, 0.2292], ["N", 0.1667, 0.1667, 0.2292], ["N", 0.3333, 0.5, 0.2292], ["N", 0.5, 0.8333, 0.2292], ["N", 0.5, 0.3333, 0.2292], ["N", 0.6667, 0.6667, 0.2292], ["N", 0.8333, 1.0, 0.2292], ["N", 0.6667, 0.1667, 0.2292], ["N", 0.8333, 0.5, 0.2292], ["N", 0.0, 0.8333, 0.2292], ["N", 1.0, 0.3333, 0.2292], ["H", 0.3333, 1.0, 0.2503], ["H", 0.1667, 0.1667, 0.2503], ["H", 0.3333, 0.5, 0.2503], ["H", 0.5, 0.8333, 0.2503], ["H", 0.6667, 0.6667, 0.2503], ["H", 0.6667, 0.1667, 0.2503], ["H", 0.8333, 0.5, 0.2503], ["H", 0.0, 0.8333, 0.2503], ["H", 1.0, 0.3333, 0.2503], ["Y", 0.5226, 0.5677, 0.806], ["Y", 0.9335, 0.6004, 0.706], ["O", 0.0277, 0.0479, 0.9615], ["Y", 0.1328, 0.6222, 0.6416], ["O", 0.734, 0.2123, 0.6743], ["Y", 0.8737, 0.8839, 0.8334], ["O", 0.9601, 0.431, 0.7224], ["N", 0.16, 0.3154, 0.9043], ["Y", 0.9924, 0.1808, 0.6417], ["Y", 0.9099, 0.0289, 0.768], ["O", 0.5836, 0.2794, 0.748], ["N", 0.4982, 0.8337, 0.7373], ["O", 0.8582, 0.519, 0.664], ["O", 0.6959, 0.3629, 0.6231], ["O", 0.4006, 0.7037, 0.797], ["O", 0.3366, 0.1736, 0.619], ["Y", 0.8891, 0.6259, 0.7988], ["O", 0.447, 0.0238, 0.6775], ["O", 0.5188, 0.502, 0.6231], ["O", 0.7945, 0.0128, 0.8067], ["Ti", 0.0492, 0.1463, 0.8822], ["O", 0.6602, 0.5088, 0.8911], ["O", 0.8868, 0.0702, 0.9048], ["O", 0.8355, 0.3822, 0.8598], ["Y", 0.9918, 0.2198, 0.941], ["O", 0.8183, 0.3845, 0.7947], ["O", 0.4229, 0.3625, 0.7251], ["O", 0.728, 0.8228, 0.9605], ["O", 0.6088, 0.0673, 0.9169], ["N", 0.8559, 0.3359, 0.9248], ["Y", 0.1857, 0.3074, 0.8206], ["O", 0.6895, 0.6862, 0.6663], ["Y", 0.5336, 0.5961, 0.8718], ["Y", 0.945, 0.8375, 0.9426], ["Ti", 0.4067, 0.6729, 0.7578], ["N", 0.1132, 0.4419, 0.9668], ["N", 0.0022, 0.2326, 0.8538], ["O", 0.6154, 0.4398, 0.8341], ["O", 0.7349, 0.5945, 0.7208], ["O", 0.0514, 0.8217, 0.7179], ["Ti", 0.8312, 0.3537, 0.6466], ["O", 0.818, 0.6224, 0.9605], ["O", 0.1578, 0.8125, 0.6223], ["O", 0.0598, 0.2483, 0.7809], ["O", 0.6719, 0.5197, 0.7806], ["Y", 0.5835, 0.3003, 0.7964], ["O", 0.5029, 0.6838, 0.9086], ["Ti", 0.7593, 0.4991, 0.8597], ["O", 0.9462, 0.8546, 0.7902], ["Y", 0.4563, 0.2043, 0.7045], ["O", 0.3665, 0.3384, 0.7926], ["N", 0.8892, 0.6735, 0.8446], ["O", 0.2484, 0.1227, 0.6774], ["O", 0.9741, 0.4609, 0.6182], ["Y", 0.7821, 0.1843, 0.8862], ["O", 0.9718, 0.991, 0.6195], ["O", 0.5474, 0.08, 0.7967], ["Y", 0.0468, 0.018, 0.704], ["Y", 0.6242, 0.0124, 0.6518], ["Y", 0.849, 0.238, 0.8228], ["O", 0.9808, 0.7248, 0.9089], ["O", 0.6242, 0.3032, 0.9632], ["Y", 0.1485, 0.8902, 0.7579], ["Y", 0.1674, 0.4658, 0.6997], ["O", 0.125, 0.0712, 0.7487], ["N", 0.0999, 0.6742, 0.7802], ["N", 0.5537, 0.3748, 0.6704], ["N", 0.0628, 0.9941, 0.864], ["N", 0.768, 0.1121, 0.9644], ["O", 0.4808, 0.9985, 0.6208], ["O", 0.3579, 0.9972, 0.7347], ["O", 0.1664, 0.6657, 0.6867], ["Y", 0.3461, 0.3231, 0.6504], ["O", 0.3287, 0.4939, 0.6718], ["Y", 0.0039, 0.4175, 0.7677], ["Y", 0.3078, 0.0055, 0.643], ["O", 0.826, 0.694, 0.6224], ["Y", 0.8678, 0.1982, 0.7078], ["Ti", 0.8189, 0.8499, 0.6421], ["O", 0.8383, 0.9489, 0.7262], ["Y", 0.6291, 0.4767, 0.938], ["N", 0.6352, 0.7466, 0.8371], ["Ti", 0.2045, 0.6491, 0.81], ["Y", 0.0854, 0.8024, 0.8699], ["Y", 0.5743, 0.0653, 0.7545], ["Ti", 0.5946, 0.483, 0.7438], ["O", 0.1739, 0.5944, 0.9062], ["N", 0.5311, 0.6114, 0.754], ["O", 0.0839, 0.2426, 0.7123], ["Y", 0.0225, 0.5802, 0.9342], ["O", 0.3238, 0.6636, 0.621], ["Y", 0.5912, 0.8688, 0.9361], ["N", 0.4504, 0.4628, 0.9585], ["O", 0.2362, 0.5118, 0.7449], ["O", 0.3432, 0.4814, 0.8465], ["Y", 0.1422, 0.471, 0.8692], ["Ti", 0.701, 0.2066, 0.9437], ["Y", 0.4828, 0.6607, 0.6472], ["O", 0.5269, 0.8203, 0.6791], ["O", 0.1826, 0.3201, 0.6207], ["Y", 0.2445, 0.3016, 0.7518], ["O", 0.0015, 0.3633, 0.6659], ["N", 0.1062, 0.4616, 0.815], ["Y", 0.5786, 0.9102, 0.8228], ["N", 0.869, 0.9901, 0.6695], ["O", 0.6669, 0.85, 0.6229], ["O", 0.805, 0.1633, 0.7507], ["O", 0.3991, 0.7319, 0.9605], ["O", 0.2071, 0.7202, 0.8446], ["Ti", 0.6753, 0.5091, 0.6489], ["Y", 0.3119, 0.5282, 0.9344], ["Y", 0.6566, 0.7686, 0.7114], ["O", 0.6729, 0.0861, 0.849], ["O", 0.8121, 0.1738, 0.6224], ["O", 0.1056, 0.7886, 0.9605], ["Y", 0.3617, 0.8455, 0.704]]}, "definitions": "The barrier for holes is the channel's valence edge less the insulator's, and that for electrons is the insulator's conduction edge less the channel's. By our own rule, the glass's valence edge passes over one filled level for every 20 anions, which in oxides usually puts it 0.2 to 0.7 eV under the highest, and with nitrogen can put it further. Its conduction edge passes over up to as many empty levels that are spread over fewer than ten atoms.", "run_times": ["r²SCAN and HSE06 on the channel's crystal (4 atoms): 11 s on 16 vCPUs (Intel Xeon).", "melt, quench and vibrations of the glass with PET-MAD, 6 runs (98 atoms): 692 to 1,966 s each on 4 vCPUs (AMD EPYC, Intel Xeon).", "r²SCAN relaxation of the glass in the DFT code, 6 runs (98 atoms): 188 to 644 s each on 16 vCPUs (Intel Xeon).", "levels of the glass in the DFT code, once with HSE06 and twice with dielectric-dependent PBE0, 6 runs (98 atoms): 347 to 699 s each on 16 vCPUs (Intel Xeon).", "melt and quench of the insulator on the channel with PET-MAD, 10 runs (284 atoms): 998 to 2,232 s each on 16 vCPUs (AMD EPYC).", "r²SCAN relaxation of the stack in the DFT code, 10 runs (374 atoms): 447 to 1,255 s each on 16 vCPUs (Intel Xeon)."]}